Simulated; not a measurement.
{"material": "Pd(111) on SiO₂(101) (α-cristobalite structure)", "family": "metal films on oxides and halides", "design": {"metal": "Pd(111)", "substrate": "cristobalite-SiO2(101)"}, "interface": "Pd(111) on SiO₂(101) (α-cristobalite structure)", "metal_structure": "fcc", "model": "A clean film on a clean face, at 0 K. It is strained to a common cell with at least six of its atoms to a layer, and never to a smaller one or a multiple of that, even where the two lattices match, so it usually meets the face at many different sites. The work of adhesion is the work to part them, or twice the metal's surface energy if that is less. The contact angle follows from it by the Young–Dupré equation.", "method": "r²SCAN+rVV10 with PAW, in the DFT code. The learned potential PET-MAD searched for the face's reconstruction and the film's placing, and DFT relaxed the lowest that it found, with the ceramic's lower half held and the film's outer layers rigid. There is no dipole correction. The search had left different reconstructions on the slab's top and its underside, and the film was laid on each. The first is the top's, and the second is the underside's, copied to the top. The work is counted from the more stable interface, which is the second, to the lower of the two bare slabs and of the two free films. The structures, the distances and the work before the sides relax are that interface's. The ceramic's surface energy is that of a slab with the lower of those two reconstructions on both sides, by r²SCAN+rVV10, with its own PAW datasets and a smooth cutoff centred on 540 eV. Each material's crystal, the ceramic's surface energy and the metal's were calculated once beforehand, and aren't among this design's timed runs. The crystals are from the DFT code, and a surface energy whose method isn't given above is from the DFT code.", "check_against_measurements": {"summary": "The work of adhesion was compared with published wetting, mostly read at second hand (Harding 1970, Ogino 1973, Li 1992, Gladkikh 2015, and others). Nearly all is of liquid drops, whose works were divided by 0.78, the median ratio of the liquids' measured tensions to the calculated surface energies. On 46 pairs, changes were 0.73 J/m² off, against 0.84 for predicting none, but changes of substrate alone were no better than predicting none, and Fe, Co and Ni on silica came out about 1 J/m² too low. So the least change is supported only for a change of metal. A single contact angle, fitted to all pairs, does better, at 0.60. Pairs that reacted in the laboratory were left out, though some are allowed here, such as Ti on MgO. The angle was not scored, and the height and the barrier are unchecked. Three pairs that were found later, on Y₂O₃ and BaTiO₃, were missed by 0.4 to 0.6 J/m², and leave those figures nearly as they are. Only 16 of the listed crystals were compared, so the rest are unchecked, as are films of Sb, Bi and compounds.", "properties": {"work of adhesion": {"bar": "missed, with an error in a change of 0.73 J/m² where at most 0.45 was allowed, and 73% of signs right where 80% were needed", "least_change_taken_as_resolved": "0.8 J/m²"}}, "failed": {"a work of adhesion's change between two substrates": "an error in a change of 0.68 J/m², against a bar of 0.45 and 0.60 for predicting no change"}}, "caution": "Some of these results are doubtful; see the notes after them.", "work_of_adhesion_J_per_m2": null, "work_to_part_J_per_m2": null, "work_to_part_before_sides_relax_J_per_m2": null, "work_to_part_by_PET_MAD_J_per_m2": null, "given_back_as_sides_relax_J_per_m2": null, "contact_angle_degrees": null, "metal_surface_energy_J_per_m2": 1.89, "ceramic_surface_energy_mean_of_both_faces_J_per_m2": 0.78, "first_layer_above_highest_ceramic_atom_angstrom": null, "first_layer_to_nearest_ceramic_atom": null, "in_the_top_angstrom_of_a_cell_of_the_bare_face": "1 O, for the reconstruction under the film", "area_angstrom2": 40.8, "film_principal_strains": [0.0274, 0.0097], "angle_as_laid_between_film_shortest_in_plane_bond_and_face_shortest_repeat_degrees": 29.6, "k_mesh": [5, 3, 1], "electron_barrier_with_HSE06_edges_eV": null, "ceramic_HSE06_gap_on_its_mesh_eV": 7.63, "barrier_range_over_the_middle_atoms_eV": null, "barrier_definition": "The bulk's HSE06 conduction edge, lined up on the electrostatic potential at the slab's middle atoms, less the slab's r²SCAN+rVV10 Fermi level. The range is the span of those atoms' line-ups. That span is between single sites of a thin, relaxed slab, and isn't the mean's error. In 173 test designs the innermost atoms alone moved the mean by at most about 0.25 eV.", "crystals": ["SiO₂ is indexed in P41212, with a = 4.897 Å, c = 6.746 Å, as DFT relaxed it. It started from the Crystallography Open Database's entry 9009686, which PET-MAD relaxed first."], "structure_relaxed_by_PET_MAD": {"cell_angstrom": [[0.0, 4.897, 0.0], [-8.336, 0.0, 0.0], [0.0, 0.0, 35.297]], "elements": ["O", "O", "Si", "O", "Si", "O", "O", "Si", "O", "Si", "O", "O", "O", "O", "Si", "O", "Si", "O", "O", "Si", "O", "Si", "O", "O", "O", "O", "Si", "O", "Si", "O", "O", "Si", "O", "Si", "O", "O", "O", "O", "Si", "O", "Si", "O", "O", "Si", "O", "Si", "O", "O", "Pd", "Pd", "Pd", "Pd", "Pd", "Pd", "Pd", "Pd", "Pd", "Pd", "Pd", "Pd", "Pd", "Pd", "Pd", "Pd", "Pd", "Pd", "Pd", "Pd", "Pd", "Pd", "Pd", "Pd"], "positions_angstrom": [[-5.527, 2.805, 5.5], [-7.74, 1.498, 6.55], [-0.417, 0.959, 7.697], [-0.844, 4.324, 7.425], [-4.929, 3.761, 6.72], [-5.401, 0.38, 6.678], [-5.673, 2.808, 7.857], [-6.161, 1.785, 6.639], [-1.748, 1.863, 7.692], [-2.122, 3.423, 7.845], [-3.333, 3.756, 6.838], [-7.99, 1.087, 9.103], [-2.543, 3.732, 9.364], [-5.753, 1.016, 10.438], [-7.338, 0.741, 10.53], [-7.6, 4.087, 10.88], [-2.906, 3.867, 10.928], [-3.278, 0.513, 11.217], [-4.184, 2.96, 11.312], [-4.594, 1.408, 11.488], [-8.035, 1.65, 11.67], [-0.061, 3.191, 11.965], [-1.648, 3.438, 11.833], [-5.132, 1.155, 12.997], [-7.963, 3.583, 13.472], [-3.074, 1.006, 14.642], [-4.66, 0.767, 14.48], [-5.0, 4.113, 14.779], [-0.156, 3.859, 14.967], [-0.557, 0.511, 15.177], [-1.459, 2.967, 15.317], [-1.829, 1.419, 15.567], [-5.455, 1.656, 15.576], [-5.718, 3.21, 15.906], [-7.299, 3.491, 15.993], [-2.203, 1.26, 17.137], [-5.09, 3.568, 17.353], [-1.474, 1.327, 19.685], [-2.662, 0.976, 18.643], [-3.022, 4.315, 18.838], [-6.948, 4.294, 19.799], [-7.451, 0.449, 18.621], [-7.787, 2.932, 19.799], [-8.218, 1.405, 19.736], [-3.948, 1.878, 19.047], [-4.352, 3.414, 18.762], [-5.388, 3.957, 19.903], [-7.55, 0.454, 20.945], [-4.825, 5.455, 23.129], [-3.46, 3.008, 23.113], [-7.63, 5.449, 23.151], [-6.215, 3.003, 23.146], [-10.429, 5.457, 23.108], [-9.04, 3.002, 23.132], [-4.842, 2.162, 25.36], [-3.454, 4.608, 25.356], [-7.627, 2.16, 25.351], [-6.235, 4.612, 25.362], [-10.406, 2.163, 25.354], [-9.015, 4.615, 25.353], [-4.845, 3.776, 27.55], [-3.455, 1.327, 27.55], [-7.623, 3.776, 27.55], [-6.234, 1.327, 27.55], [-10.402, 3.776, 27.55], [-9.012, 1.327, 27.55], [-4.845, 5.408, 29.797], [-3.455, 2.96, 29.797], [-7.623, 5.408, 29.797], [-6.234, 2.96, 29.797], [-10.402, 5.408, 29.797], [-9.012, 2.96, 29.797]]}, "structure_relaxed_by_DFT": {"cell_angstrom": [[0.0, 4.897, 0.0], [-8.336, 0.0, 0.0], [0.0, 0.0, 35.297]], "elements": ["O", "O", "Si", "O", "Si", "O", "O", "Si", "O", "Si", "O", "O", "O", "O", "Si", "O", "Si", "O", "O", "Si", "O", "Si", "O", "O", "O", "O", "Si", "O", "Si", "O", "O", "Si", "O", "Si", "O", "O", "O", "O", "Si", "O", "Si", "O", "O", "Si", "O", "Si", "O", "O", "Pd", "Pd", "Pd", "Pd", "Pd", "Pd", "Pd", "Pd", "Pd", "Pd", "Pd", "Pd", "Pd", "Pd", "Pd", "Pd", "Pd", "Pd", "Pd", "Pd", "Pd", "Pd", "Pd", "Pd"], "positions_angstrom": [[-5.527, 2.805, 5.5], [-7.74, 1.498, 6.55], [-0.417, 0.959, 7.697], [-0.844, 4.324, 7.425], [-4.929, 3.761, 6.72], [-5.401, 0.38, 6.678], [-5.673, 2.808, 7.857], [-6.161, 1.785, 6.639], [-1.748, 1.863, 7.692], [-2.122, 3.423, 7.845], [-3.333, 3.756, 6.838], [-7.99, 1.087, 9.103], [-2.543, 3.732, 9.364], [-5.753, 1.016, 10.438], [-7.338, 0.741, 10.53], [-7.6, 4.087, 10.88], [-2.906, 3.867, 10.928], [-3.278, 0.513, 11.217], [-4.184, 2.96, 11.312], [-4.594, 1.408, 11.488], [-8.035, 1.65, 11.67], [-0.061, 3.191, 11.965], [-1.648, 3.438, 11.833], [-5.153, 1.146, 12.982], [-7.956, 3.583, 13.464], [-3.07, 0.998, 14.571], [-4.662, 0.754, 14.465], [-5.004, 4.1, 14.758], [-0.156, 3.849, 14.965], [-0.563, 0.5, 15.164], [-1.462, 2.954, 15.289], [-1.846, 1.406, 15.536], [-5.446, 1.645, 15.561], [-5.712, 3.199, 15.901], [-7.297, 3.473, 15.98], [-2.276, 1.241, 17.077], [-5.07, 3.556, 17.329], [-1.449, 1.345, 19.582], [-2.672, 0.964, 18.612], [-3.008, 4.296, 18.796], [-6.941, 4.311, 19.756], [-7.417, 0.464, 18.558], [-7.769, 2.946, 19.672], [-8.194, 1.417, 19.672], [-3.958, 1.861, 19.019], [-4.346, 3.404, 18.757], [-5.381, 3.974, 19.867], [-7.561, 0.465, 20.884], [-4.828, 5.471, 23.142], [-3.455, 3.022, 23.127], [-7.624, 5.472, 23.139], [-6.222, 3.022, 23.158], [-10.415, 5.472, 23.136], [-9.026, 3.022, 23.148], [-4.838, 2.161, 25.358], [-3.452, 4.606, 25.358], [-7.622, 2.153, 25.353], [-6.234, 4.616, 25.359], [-10.402, 2.161, 25.355], [-9.006, 4.615, 25.356], [-4.841, 3.754, 27.538], [-3.452, 1.306, 27.538], [-7.62, 3.754, 27.538], [-6.23, 1.306, 27.538], [-10.398, 3.754, 27.538], [-9.009, 1.306, 27.538], [-4.841, 5.386, 29.785], [-3.452, 2.938, 29.785], [-7.62, 5.386, 29.785], [-6.23, 2.938, 29.785], [-10.398, 5.386, 29.785], [-9.009, 2.938, 29.785]]}, "notes_on_the_results": {"warnings": ["The face's reconstructions come from short searches, so the film or the bare face may prefer yet another."], "why_null": "Values of work_of_adhesion_J_per_m2, work_to_part_J_per_m2, work_to_part_before_sides_relax_J_per_m2, work_to_part_by_PET_MAD_J_per_m2, given_back_as_sides_relax_J_per_m2, contact_angle_degrees, first_layer_above_highest_ceramic_atom_angstrom, first_layer_to_nearest_ceramic_atom, electron_barrier_with_HSE06_edges_eV and barrier_range_over_the_middle_atoms_eV that aren't known to be sound are left out."}, "run_times": ["search of a film's placings with PET-MAD (72 atoms): 44 s on 16 vCPUs (AMD EPYC).", "r²SCAN+rVV10 relaxation of a slab, 5 runs (24 to 72 atoms): 48 to 121 s each on 16 vCPUs (AMD EPYC).", "r²SCAN+rVV10 single point of a bare slab, 2 runs (48 atoms): 14 to 23 s each on 16 vCPUs (AMD EPYC, Intel Xeon).", "r²SCAN+rVV10 single point of a bare film in the DFT code, 2 runs (24 atoms): 15 to 33 s each on 16 vCPUs (AMD EPYC, Intel Xeon).", "r²SCAN+rVV10 single point of a joined cell, 2 runs (72 atoms): 44 to 47 s each on 16 vCPUs (AMD EPYC, Intel Xeon).", "r²SCAN+rVV10 single point of a crystal (12 atoms): 40 s on 16 vCPUs (Intel Xeon).", "HSE06 single point of a crystal (12 atoms): 16 s on 16 vCPUs (Intel Xeon).", "search of a film's placings with PET-MAD (72 atoms): 72 s on 16 vCPUs (AMD EPYC).", "r²SCAN+rVV10 relaxation of a joined cell (72 atoms): 196 s on 16 vCPUs (Intel Xeon).", "r²SCAN+rVV10 relaxation of a bare slab, 2 runs (48 atoms): 55 to 75 s each on 16 vCPUs (Intel Xeon).", "r²SCAN+rVV10 relaxation of a bare film in the DFT code, 2 runs (24 atoms): 62 to 113 s each on 16 vCPUs (Intel Xeon)."]}